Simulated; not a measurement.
{"material": "Si₀.₉₆₈₇₅Ge₀.₀₃₁₂₅/Si₀.₇₈₁₂₅Ge₀.₂₁₈₇₅ on Si(001)", "family": "junctions of silicon, germanium and tin", "design": {"substrate": "Si", "face": "001", "first": "Si0.96875Ge0.03125", "second": "Si0.78125Ge0.21875"}, "junction": "Si₀.₉₆₈₇₅Ge₀.₀₃₁₂₅/Si₀.₇₈₁₂₅Ge₀.₂₁₈₇₅ on Si(001)", "substrate": "Si", "face": "001", "method": "VASP. Each layer is strained to the substrate's lattice and relaxed in r²SCAN+rVV10. Its band edges are HSE06's, plus the shift that spin–orbit coupling gives the valence edge in r²SCAN. A superlattice of the two, relaxed in r²SCAN, lines them up. An alloy's conduction edge is the centre of its lowest unfolded valley. Its valence edge comes from the centre of its cell's three top levels, split again by the standard three-band formula, with its parents' calculated splitting under this strain and the cell's own strength of spin–orbit coupling.", "check_against_measurements": {"summary": "Against 19 measured junctions on (001), the barrier for holes missed by 0.10 eV on average, which passed narrowly. Most were measured by only one laboratory each, 17 have pure silicon as one side, and only three differ in tin, by up to 10%. The four barriers for electrons all join silicon to alloys with at most 35% germanium, so those in germanium-rich or tin alloys are unchecked, as are junctions of germanium with its tin alloys, the (110) face and the gaps.", "properties": {"barrier for holes": {"bar": "met", "least_change_taken_as_resolved": "0.2 eV"}, "barrier for electrons": {"bar": "missed, with only four measured junctions against the six needed, though those were 0.05 eV off on average", "least_change_taken_as_resolved": "0.2 eV"}}}, "limits": "The atoms are at rest and the interfaces abrupt. Each layer is taken as coherent and uniform, whether or not it could be grown so. This method's gaps are mostly too small, by up to about 0.3 eV in cubic III–V compounds, 0.5 in cubic II–VI ones and 0.9 in ZnO, so it can close a narrow gap that is really open. Against the centre of the top levels in cells of 256 atoms, in r²SCAN without spin–orbit coupling, an alloy's valence edge was mostly within 0.04 eV, but up to 0.12 too low in alloys of very unlike anions, whose highest, partly localised level lay up to 0.18 above it. The small cell also mixes the valleys, so the conduction edge can lie 0.3 eV above the cell's lowest level, and is then uncertain by about 0.1.", "definition": "A barrier is the step in energy that a carrier meets in passing from the first layer into the second, as the mean of the superlattice's two interfaces. For electrons it is the second layer's conduction edge less the first's, and for holes the first layer's valence edge less the second's.", "barriers_eV": {"HSE06": {"electrons": 0.056, "holes": -0.18}, "HSE06 with spin–orbit coupling": {"electrons": 0.056, "holes": -0.198}}, "alignment_as_calculated": "of type II, with electrons in the first layer and holes in the second, whose edges lie 0.90 eV apart, though its smaller barrier is near enough to zero for the method's error to change the type", "first_layer": {"material": "Si0.96875Ge0.03125", "cell": "one special quasirandom structure of 32 atoms", "unstrained_a_by_Vegards_law_A": 5.439, "mean_strain_in_plane_percent": -0.13, "strain_along_growth_axis_percent": 0.04, "mean_tensile_stress_in_plane_GPa": -0.2, "mean_bond_lengths_A": {"Si–Ge": 2.384, "Si–Si": 2.351}, "band_gap_eV": {"HSE06": 1.116, "HSE06 with spin–orbit coupling": 1.097}, "HSE06_valleys_above_conduction_edge_eV": {"Δ": [0.0, 0.0, 0.01], "X": [0.12, 0.12, 0.14], "L": [1.07, 1.07, 1.07, 1.07], "Γ": [2.16]}, "splitting_of_top_two_valence_bands_from_its_parents_under_this_strain_eV": 0.011, "small_cells_own_highest_level_above_the_valence_edge_eV": -0.001, "structure_before_relaxing": {"cell_A": [[7.682, 0.0, 0.0], [0.0, 7.682, 0.0], [0.0, 0.0, 10.891]], "symbols": ["Si", "Si", "Si", "Si", "Si", "Si", "Si", "Si", "Si", "Si", "Si", "Si", "Si", "Si", "Si", "Si", "Si", "Si", "Si", "Si", "Si", "Si", "Si", "Si", "Si", "Si", "Si", "Si", "Si", "Ge", "Si", "Si"], "positions_A": [[0.0, 0.0, 0.681], [1.92, 0.0, 2.042], [1.92, 1.92, 3.403], [0.0, 1.92, 4.765], [0.0, 0.0, 6.126], [1.92, 0.0, 7.488], [1.92, 1.92, 8.849], [0.0, 1.92, 10.21], [0.0, 3.841, 0.681], [1.92, 3.841, 2.042], [1.92, 5.762, 3.403], [0.0, 5.762, 4.765], [0.0, 3.841, 6.126], [1.92, 3.841, 7.488], [1.92, 5.762, 8.849], [0.0, 5.762, 10.21], [3.841, 0.0, 0.681], [5.762, 0.0, 2.042], [5.762, 1.92, 3.403], [3.841, 1.92, 4.765], [3.841, 0.0, 6.126], [5.762, 0.0, 7.488], [5.762, 1.92, 8.849], [3.841, 1.92, 10.21], [3.841, 3.841, 0.681], [5.762, 3.841, 2.042], [5.762, 5.762, 3.403], [3.841, 5.762, 4.765], [3.841, 3.841, 6.126], [5.762, 3.841, 7.488], [5.762, 5.762, 8.849], [3.841, 5.762, 10.21]]}, "structure_after_relaxing": {"cell_A": [[7.682, 0.0, 0.0], [0.0, 7.682, 0.0], [0.0, 0.0, 10.882]], "symbols": ["Si", "Si", "Si", "Si", "Si", "Si", "Si", "Si", "Si", "Si", "Si", "Si", "Si", "Si", "Si", "Si", "Si", "Si", "Si", "Si", "Si", "Si", "Si", "Si", "Si", "Si", "Si", "Si", "Si", "Ge", "Si", "Si"], "positions_A": [[0.003, 0.0, 0.685], [1.92, 0.0, 2.04], [1.92, 1.917, 3.396], [0.004, 1.917, 4.756], [0.001, -0.0, 6.122], [1.92, 0.0, 7.482], [1.92, 1.92, 8.841], [0.004, 1.917, 10.207], [-0.0, 3.841, 0.68], [1.92, 3.841, 2.04], [1.92, 5.765, 3.396], [0.004, 5.765, 4.756], [0.024, 3.841, 6.102], [1.92, 3.841, 7.481], [1.92, 5.762, 8.841], [0.004, 5.765, 10.207], [3.838, 0.0, 0.685], [5.762, 0.0, 2.041], [5.762, 1.921, 3.401], [3.837, 1.917, 4.756], [3.84, -0.0, 6.122], [5.762, -0.0, 7.483], [5.762, 1.897, 8.862], [3.837, 1.917, 10.207], [3.841, 3.841, 0.68], [5.762, 3.841, 2.04], [5.762, 5.761, 3.401], [3.837, 5.765, 4.756], [3.817, 3.841, 6.102], [5.762, 3.841, 7.482], [5.762, 5.785, 8.862], [3.837, 5.765, 10.207]]}}, "second_layer": {"material": "Si0.78125Ge0.21875", "cell": "one special quasirandom structure of 32 atoms", "unstrained_a_by_Vegards_law_A": 5.48, "mean_strain_in_plane_percent": -0.88, "strain_along_growth_axis_percent": 0.46, "mean_tensile_stress_in_plane_GPa": -1.4, "mean_bond_lengths_A": {"Ge–Ge": 2.423, "Si–Ge": 2.381, "Si–Si": 2.348}, "band_gap_eV": {"HSE06": 0.992, "HSE06 with spin–orbit coupling": 0.956}, "HSE06_valleys_above_conduction_edge_eV": {"Δ": [0.0, 0.0, 0.11], "X": [0.1, 0.13, 0.2], "L": [0.89, 0.89, 0.89, 0.9], "Γ": [2.12]}, "splitting_of_top_two_valence_bands_from_its_parents_under_this_strain_eV": 0.049, "small_cells_own_highest_level_above_the_valence_edge_eV": -0.003, "structure_before_relaxing": {"cell_A": [[7.682, 0.0, 0.0], [0.0, 7.682, 0.0], [0.0, 0.0, 11.051]], "symbols": ["Si", "Si", "Si", "Si", "Si", "Si", "Si", "Si", "Si", "Si", "Ge", "Si", "Si", "Si", "Ge", "Si", "Si", "Si", "Si", "Si", "Si", "Si", "Si", "Ge", "Ge", "Si", "Si", "Si", "Ge", "Ge", "Ge", "Si"], "positions_A": [[0.0, 0.0, 0.691], [1.92, 0.0, 2.072], [1.92, 1.92, 3.453], [0.0, 1.92, 4.835], [0.0, 0.0, 6.216], [1.92, 0.0, 7.598], [1.92, 1.92, 8.979], [0.0, 1.92, 10.36], [0.0, 3.841, 0.691], [1.92, 3.841, 2.072], [1.92, 5.762, 3.453], [0.0, 5.762, 4.835], [0.0, 3.841, 6.216], [1.92, 3.841, 7.598], [1.92, 5.762, 8.979], [0.0, 5.762, 10.36], [3.841, 0.0, 0.691], [5.762, 0.0, 2.072], [5.762, 1.92, 3.453], [3.841, 1.92, 4.835], [3.841, 0.0, 6.216], [5.762, 0.0, 7.598], [5.762, 1.92, 8.979], [3.841, 1.92, 10.36], [3.841, 3.841, 0.691], [5.762, 3.841, 2.072], [5.762, 5.762, 3.453], [3.841, 5.762, 4.835], [3.841, 3.841, 6.216], [5.762, 3.841, 7.598], [5.762, 5.762, 8.979], [3.841, 5.762, 10.36]]}, "structure_after_relaxing": {"cell_A": [[7.682, 0.0, 0.0], [0.0, 7.682, 0.0], [0.0, 0.0, 11.011]], "symbols": ["Si", "Si", "Si", "Si", "Si", "Si", "Si", "Si", "Si", "Si", "Ge", "Si", "Si", "Si", "Ge", "Si", "Si", "Si", "Si", "Si", "Si", "Si", "Si", "Ge", "Ge", "Si", "Si", "Si", "Ge", "Ge", "Ge", "Si"], "positions_A": [[0.0, 0.01, 0.698], [1.913, 0.023, 2.05], [1.914, 1.909, 3.435], [0.003, 1.913, 4.807], [-0.003, 0.007, 6.183], [1.913, 0.02, 7.54], [1.888, 1.913, 8.923], [0.0, 1.912, 10.326], [-0.004, 3.83, 0.694], [1.893, 3.816, 2.075], [1.911, 5.771, 3.441], [-0.019, 5.769, 4.837], [0.021, 3.836, 6.164], [1.893, 3.822, 7.564], [1.913, 5.768, 8.947], [0.004, 5.768, 10.373], [3.84, -0.013, 0.718], [5.769, 0.0, 2.07], [5.769, 1.913, 3.441], [3.839, 1.894, 4.781], [3.844, 0.011, 6.187], [5.769, 0.025, 7.545], [5.792, 1.89, 8.945], [3.84, 1.89, 10.298], [3.844, 3.853, 0.714], [5.789, 3.84, 2.095], [5.773, 5.768, 3.447], [3.862, 5.789, 4.812], [3.82, 3.832, 6.168], [5.79, 3.819, 7.572], [5.768, 5.797, 8.971], [3.835, 5.787, 10.349]]}}, "superlattice_before_relaxing": {"cell_A": [[7.682, 0.0, 0.0], [0.0, 7.682, 0.0], [0.0, 0.0, 32.839]], "symbols": ["Si", "Si", "Si", "Si", "Si", "Si", "Si", "Si", "Si", "Si", "Si", "Si", "Si", "Si", "Si", "Si", "Si", "Si", "Si", "Si", "Si", "Si", "Si", "Si", "Si", "Si", "Si", "Si", "Si", "Ge", "Si", "Si", "Si", "Si", "Si", "Si", "Si", "Si", "Si", "Si", "Si", "Si", "Si", "Si", "Si", "Si", "Si", "Si", "Si", "Si", "Si", "Si", "Si", "Si", "Si", "Si", "Si", "Si", "Ge", "Si", "Si", "Si", "Ge", "Si", "Si", "Si", "Si", "Si", "Si", "Si", "Si", "Ge", "Ge", "Si", "Si", "Si", "Ge", "Ge", "Ge", "Si", "Si", "Si", "Si", "Si", "Si", "Si", "Ge", "Si", "Si", "Si", "Si", "Si", "Ge", "Si", "Si", "Si"], "positions_A": [[0.003, 0.0, 0.685], [1.92, 0.0, 2.04], [1.92, 1.917, 3.396], [0.004, 1.917, 4.756], [0.001, 0.0, 6.122], [1.92, 0.0, 7.482], [1.92, 1.92, 8.841], [0.004, 1.917, 10.207], [7.682, 3.841, 0.68], [1.92, 3.841, 2.04], [1.92, 5.765, 3.396], [0.004, 5.765, 4.756], [0.024, 3.841, 6.102], [1.92, 3.841, 7.481], [1.92, 5.762, 8.841], [0.004, 5.765, 10.207], [3.838, 0.0, 0.685], [5.762, 0.0, 2.041], [5.762, 1.921, 3.401], [3.837, 1.917, 4.756], [3.84, 0.0, 6.122], [5.762, 7.682, 7.483], [5.762, 1.897, 8.862], [3.837, 1.917, 10.207], [3.841, 3.841, 0.68], [5.762, 3.841, 2.04], [5.762, 5.761, 3.401], [3.837, 5.765, 4.756], [3.817, 3.841, 6.102], [5.762, 3.841, 7.482], [5.762, 5.785, 8.862], [3.837, 5.765, 10.207], [0.003, 0.0, 11.568], [1.92, 0.0, 12.923], [1.92, 1.917, 14.278], [0.004, 1.917, 15.639], [7.682, 3.841, 11.562], [1.92, 3.841, 12.922], [1.92, 5.765, 14.278], [0.004, 5.765, 15.639], [3.838, 0.0, 11.568], [5.762, 0.0, 12.923], [5.762, 1.921, 14.283], [3.837, 1.917, 15.639], [3.841, 3.841, 11.562], [5.762, 3.841, 12.923], [5.762, 5.761, 14.283], [3.837, 5.765, 15.639], [0.0, 0.01, 17.022], [1.913, 0.023, 18.373], [1.914, 1.909, 19.759], [0.003, 1.913, 21.131], [7.679, 0.007, 22.507], [1.913, 0.02, 23.863], [1.888, 1.913, 25.247], [0.0, 1.912, 26.65], [7.678, 3.83, 17.018], [1.893, 3.816, 18.398], [1.911, 5.771, 19.764], [7.663, 5.769, 21.16], [0.021, 3.836, 22.487], [1.893, 3.822, 23.888], [1.913, 5.768, 25.271], [0.004, 5.768, 26.697], [3.84, 7.669, 17.041], [5.769, 0.0, 18.393], [5.769, 1.913, 19.764], [3.839, 1.894, 21.105], [3.844, 0.011, 22.511], [5.769, 0.025, 23.869], [5.792, 1.89, 25.269], [3.84, 1.89, 26.621], [3.844, 3.853, 17.038], [5.789, 3.84, 18.419], [5.773, 5.768, 19.77], [3.862, 5.789, 21.136], [3.82, 3.832, 22.491], [5.79, 3.819, 23.896], [5.768, 5.797, 25.295], [3.835, 5.787, 26.673], [0.0, 0.01, 28.032], [1.913, 0.023, 29.384], [1.914, 1.909, 30.769], [0.003, 1.913, 32.141], [7.678, 3.83, 28.028], [1.893, 3.816, 29.409], [1.911, 5.771, 30.775], [7.663, 5.769, 32.171], [3.84, 7.669, 28.052], [5.769, 0.0, 29.404], [5.769, 1.913, 30.775], [3.839, 1.894, 32.116], [3.844, 3.853, 28.048], [5.789, 3.84, 29.429], [5.773, 5.768, 30.781], [3.862, 5.789, 32.146]]}, "superlattice_after_relaxing": {"cell_A": [[7.682, 0.0, 0.0], [0.0, 7.682, 0.0], [0.0, 0.0, 32.839]], "symbols": ["Si", "Si", "Si", "Si", "Si", "Si", "Si", "Si", "Si", "Si", "Si", "Si", "Si", "Si", "Si", "Si", "Si", "Si", "Si", "Si", "Si", "Si", "Si", "Si", "Si", "Si", "Si", "Si", "Si", "Ge", "Si", "Si", "Si", "Si", "Si", "Si", "Si", "Si", "Si", "Si", "Si", "Si", "Si", "Si", "Si", "Si", "Si", "Si", "Si", "Si", "Si", "Si", "Si", "Si", "Si", "Si", "Si", "Si", "Ge", "Si", "Si", "Si", "Ge", "Si", "Si", "Si", "Si", "Si", "Si", "Si", "Si", "Ge", "Ge", "Si", "Si", "Si", "Ge", "Ge", "Ge", "Si", "Si", "Si", "Si", "Si", "Si", "Si", "Ge", "Si", "Si", "Si", "Si", "Si", "Ge", "Si", "Si", "Si"], "positions_A": [[-0.007, 0.004, 0.681], [1.923, 0.0, 2.022], [1.922, 1.916, 3.385], [0.006, 1.916, 4.752], [0.001, -0.0, 6.12], [1.92, -0.0, 7.482], [1.921, 1.92, 8.842], [0.004, 1.918, 10.21], [7.677, 3.836, 0.677], [1.923, 3.841, 2.027], [1.922, 5.766, 3.384], [0.004, 5.766, 4.749], [0.025, 3.842, 6.098], [1.92, 3.842, 7.48], [1.921, 5.762, 8.842], [0.005, 5.765, 10.209], [3.847, 0.003, 0.667], [5.758, 0.005, 2.041], [5.76, 1.921, 3.403], [3.835, 1.917, 4.754], [3.839, -0.0, 6.12], [5.761, 7.682, 7.482], [5.761, 1.897, 8.864], [3.836, 1.917, 10.212], [3.846, 3.838, 0.671], [5.759, 3.835, 2.038], [5.76, 5.761, 3.394], [3.836, 5.765, 4.751], [3.816, 3.842, 6.099], [5.761, 3.841, 7.481], [5.761, 5.786, 8.864], [3.836, 5.766, 10.211], [0.006, -0.001, 11.57], [1.917, 0.0, 12.937], [1.918, 1.92, 14.295], [-0.007, 1.924, 15.651], [7.683, 3.842, 11.567], [1.92, 3.841, 12.932], [1.917, 5.762, 14.295], [-0.002, 5.759, 15.658], [3.835, -0.0, 11.575], [5.765, -0.001, 12.924], [5.764, 1.918, 14.281], [3.848, 1.899, 15.634], [3.84, 3.842, 11.568], [5.761, 3.843, 12.927], [5.765, 5.764, 14.289], [3.843, 5.784, 15.64], [-0.007, 0.004, 17.006], [1.916, 0.022, 18.35], [1.914, 1.906, 19.746], [0.004, 1.913, 21.123], [7.68, 0.007, 22.502], [1.912, 0.02, 23.861], [1.887, 1.912, 25.247], [0.001, 1.91, 26.654], [7.677, 3.838, 17.021], [1.897, 3.819, 18.391], [1.914, 5.775, 19.754], [7.664, 5.77, 21.152], [0.022, 3.836, 22.482], [1.892, 3.821, 23.886], [1.912, 5.769, 25.272], [0.005, 5.77, 26.703], [3.848, 7.685, 17.014], [5.767, -0.001, 18.382], [5.769, 1.912, 19.756], [3.838, 1.892, 21.097], [3.844, 0.012, 22.508], [5.77, 0.025, 23.866], [5.794, 1.888, 25.27], [3.839, 1.888, 26.624], [3.847, 3.839, 17.022], [5.786, 3.842, 18.415], [5.77, 5.77, 19.765], [3.861, 5.791, 21.132], [3.819, 3.831, 22.486], [5.792, 3.817, 23.894], [5.769, 5.798, 25.296], [3.835, 5.789, 26.677], [0.002, 0.01, 28.044], [1.915, 0.025, 29.403], [1.916, 1.918, 30.789], [-0.003, 1.916, 32.152], [7.678, 3.829, 28.031], [1.892, 3.814, 29.413], [1.912, 5.762, 30.787], [7.657, 5.765, 32.177], [3.838, 7.669, 28.06], [5.767, 0.001, 29.414], [5.765, 1.916, 30.785], [3.843, 1.921, 32.141], [3.844, 3.852, 28.052], [5.79, 3.838, 29.433], [5.771, 5.764, 30.784], [3.867, 5.76, 32.159]]}, "run_times": ["r²SCAN+rVV10 relaxation of a strained layer in VASP, 2 runs (32 atoms): 702 to 1,111 s each on 16 vCPUs (AMD EPYC, Intel Xeon).", "r²SCAN and HSE06 levels of a strained layer in VASP, 2 runs (32 atoms): 730 to 829 s each on 16 vCPUs (AMD EPYC).", "r²SCAN levels of a strained layer, without and with spin–orbit coupling, in VASP, 2 runs (32 atoms): 353 to 376 s each on 16 vCPUs (AMD EPYC, Intel Xeon).", "r²SCAN relaxation of the superlattice in VASP (96 atoms): 336 s on 60 vCPUs (Intel Xeon)."]}